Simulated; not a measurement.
{"formula": "NdTe2", "space_group": "P4/nmm", "property": "relaxed structure and ground state", "method": {"name": "PBE", "program": "VASP 6.6.1", "in_general": "The crystal is relaxed with density functional theory in VASP, a plane-wave PAW code, using PBE, a GGA functional, with spin. DFT starts from a learned potential's guess (PET-MAD or PET-OMat) where that lies near the starting structure, and from the starting structure too where the guess goes far. A few collinear magnetic orders are tried wherever a moment survives, and the relaxation keeps the starting symmetry unless such an order lowers it. All this is at 0 K, for perfectly ordered crystals, without zero-point energy, spin–orbit coupling, a Hubbard U or long-range dispersion forces. VASP gives the energies, forces and stresses, and our own optimiser moves the atoms and the cell, with the stress corrected for the finite cutoff.", "caveats": ["Holding 4f in the core can leave false steps in formation energy against La and Lu, which keep it in the valence. We haven't measured them in PBE. A frozen 4f shell overstates the lanthanides' contraction. In our r²SCAN tests against measured cells, insulators' volumes were typically 2% too large with Pr or Nd and 1 to 2% too small with Dy to Tm, against 0.5% too large with Y, La or Lu.", "Our PAW files hold the 4f electrons of Nd in the core, as those of a trivalent ion, so its 4f moments and levels are left out unless a method treats that shell by name."]}, "notes": ["Nd is calculated as trivalent, with its 4f electrons held in the core, so their moment and levels are left out.", "Holding 4f in the core can leave false steps in formation energy against La and Lu, which keep it in the valence. We haven't measured them in PBE. A frozen 4f shell overstates the lanthanides' contraction. In our r²SCAN tests against measured cells, insulators' volumes were typically 2% too large with Pr or Nd and 1 to 2% too small with Dy to Tm, against 0.5% too large with Y, La or Lu."], "values": {"volume_Å3_per_atom": 31.1, "density_g_per_cm3": 7.11, "formation_energy_eV_per_atom": -1.259, "band_gap_eV": 0.0, "magnetic_order_without_4f_moments": "none"}, "structure": {"origin_choice": 2, "cell": {"a": 4.503, "c": 9.201}, "sites": [["Nd", "2c", 0.25, 0.25, 0.2723], ["Te", "2a", 0.75, 0.25, 0], ["Te", "2c", 0.25, 0.25, 0.6296]], "relaxed_in": "PBE", "starting_structure": "a calculated one from the Materials Project", "before_relaxation": {"space_group": "P4/nmm", "origin_choice": 2, "cell": {"a": 4.514, "c": 9.171}, "sites": [["Nd", "2c", 0.25, 0.25, 0.2721], ["Te", "2a", 0.75, 0.25, 0], ["Te", "2c", 0.25, 0.25, 0.6297]]}}, "notes_on_the_results": {"notes": ["Relaxed NdTe₂: space group P4/nmm, 6 atoms in the primitive cell, 31.10 Å³ per atom, 7.11 g/cm³", "Neighbours: Nd has 9 Te (1 at 3.29, 4 at 3.31 and 4 at 3.37 Å). Te1 has 4 Te at 3.18 Å and 4 Nd at 3.37 Å. Te2 has 5 Nd (1 at 3.29 and 4 at 3.31 Å).", "Formation energy: −1.259 eV per atom, from double hcp Nd (space group P6_3/mmc) and trigonal Te (space group P3_121).", "Magnetism: no moments. No lower state came from starting with parallel spins. Nd's 4f moment is left out, since its 4f electrons are held in the core.", "Band gap (PBE): none, so it is a metal. The density of states at the Fermi level, averaged over about 0.1 eV, is 0.20 per eV per atom."]}, "run_times": {"this_calculation": ["The learned potential PET-OMat, first guess at the structure, which DFT may not use (6 atoms): 10 s on 4 vCPUs (AMD EPYC).", "VASP, PBE single point, 4 runs (6 atoms): from 12 s (128 k-points, light settings) to 24 s (128 k-points, spin-polarised, light settings) on 16 vCPUs (Intel Xeon), summing to 71 s.", "The learned potential PET-OMat, finite-difference Hessian to precondition DFT's relaxation, 2 runs (6 atoms): 8 to 9 s each on 4 vCPUs (Intel Xeon).", "VASP, PBE relaxation, 2 runs (6 atoms): 48 s (128 k-points, 3 steps) and 53 s (294 k-points, 2 steps) on 16 vCPUs.", "VASP, PBE single point with band energies (6 atoms, 216 k-points, bands at 72 k-points): 30 s on 16 vCPUs (Intel Xeon).", "Together these used 56 vCPU-minutes."]}}